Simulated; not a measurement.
{"formula": "C15H11FO", "space_group": "P-1", "property": "refractive index and optical absorption", "method": {"name": "r²SCAN+rVV10 by independent particles, moved to HSE06's gap, without excitons, local fields, phonons or spin–orbit coupling", "program": "dft", "known_error": "In our tests on three crystals of molecules or rare-gas atoms the refractive index was 6 to 9% too high, partly because their relaxed cells are denser than the measured ones."}, "notes": ["Local fields, which are strong in a molecule or a molecular ion, would lower the index most along its bonds, and can halve the birefringence, though they hardly changed a carbonate's.", "The onsets rest on HSE06's gap, which is too narrow in such crystals, and leave out excitons, which lower a real edge and so take back much of that error, or reverse it. In our two tests, that gap lay 0.3 and 0.4 eV above the measured edge of absorption.", "Coordinates of k are in the reciprocal axes of the conventional cell.", "The remaining notes are on the crystal's structure and ground state.", "In a crystal of molecules, the gap in r²SCAN+rVV10 was typically 35 to 45% narrower than by G₀W₀ in our tests."], "structure": {"cell": {"a": 5.801, "b": 7.261, "c": 12.748, "alpha": 94.78, "beta": 94.83, "gamma": 94.04}, "sites": [["C", "2i", 0.0008, 0.1956, 0.4532], ["C", "2i", 0.0183, 0.9595, 0.8363], ["C", "2i", 0.0566, 0.115, 0.2654], ["C", "2i", 0.092, 0.8876, 0.6538], ["C", "2i", 0.0922, 0.6796, 0.3733], ["C", "2i", 0.1337, 0.5709, 0.1884], ["C", "2i", 0.1648, 0.7354, 0.4748], ["C", "2i", 0.2277, 0.596, 0.2943], ["C", "2i", 0.2431, 0.0406, 0.8545], ["C", "2i", 0.2548, 0.487, 0.1106], ["C", "2i", 0.3188, 0.9691, 0.6757], ["C", "2i", 0.3947, 0.0484, 0.7767], ["C", "2i", 0.4324, 0.5496, 0.7581], ["C", "2i", 0.4481, 0.5349, 0.3198], ["C", "2i", 0.4721, 0.4258, 0.1372], ["H", "2i", 0.0365, 0.382, 0.8317], ["H", "2i", 0.0876, 0.3014, 0.6524], ["H", "2i", 0.0936, 0.0445, 0.0999], ["H", "2i", 0.1796, 0.4662, 0.0294], ["H", "2i", 0.2312, 0.1791, 0.2834], ["H", "2i", 0.2642, 0.5991, 0.7375], ["H", "2i", 0.3441, 0.7297, 0.5055], ["H", "2i", 0.4361, 0.9743, 0.6139], ["H", "2i", 0.4348, 0.6431, 0.9229], ["H", "2i", 0.4327, 0.884, 0.2047], ["H", "2i", 0.4744, 0.4461, 0.5993], ["O", "2i", 0.2118, 0.2089, 0.4779], ["F", "2i", 0.317, 0.1173, 0.9529]], "relaxed_in": "r²SCAN+rVV10", "starting_structure": "a measured one from the Crystallography Open Database"}, "values": {"refractive_index_at_long_wavelengths": 1.88, "electronic_permittivity": 3.53, "refractive_index_at_589_nm": 1.99, "refractive_index_at_589_nm_by_polarisation": {"at 19° from b": 1.58, "at 17° from a": 1.94, "at 26° from c": 2.37}, "birefringence_at_long_wavelengths": 0.613, "birefringence_at_589_nm": 0.797, "abbe_number": 8.9, "onset_of_direct_absorption_at_1_per_μm_eV": 3.19, "onset_above_band_gap_eV": 0.06, "onset_of_direct_absorption_at_10_per_μm_eV": 3.35, "direct_absorption_at_589_nm_per_μm": 0, "efficiency_of_an_ideal_solar_cell_0.5_μm_thick_by_direct_absorption_percent": 2.8}, "ground_state": {"method": "r²SCAN+rVV10", "program": "dft", "energy_above_hull_meV_per_atom": 219, "magnetic_order": "none"}, "notes_on_the_results": {"notes": ["Every transition is moved up by 0.71 eV, which makes the least direct gap 3.15 eV, as in HSE06. That is also its band gap, to within 0.02 eV.", "The transition across r²SCAN+rVV10's least direct gap, at a point near k = (0.21, −0.48, 0.14), is weak: its Kane energy 2|p|²/m is 0.02 eV, as a mean over polarisations. The first transition at that point whose mean Kane energy is 1 eV or more lies 0.51 eV higher.", "Some polarisation reaches 1 per μm at 3.16 eV, and at 3.84 eV all of them do, a spread of 0.67 eV. The first polarisation lies at 32° from c and the last at 17° from b, 81° apart.", "Up to 10 eV, the mean ε₂, smoothed by 0.1 eV, has peaks of 8.0 at 3.7 eV, 4.9 at 5.9 eV and 1.8 at 7.1 eV.", "Sunlight (AM1.5G) offers 1.2 mA/cm² above the band gap of 3.13 eV, of which a film 500 nm thick on a mirror, with no reflection at its front, absorbs 1.1. With only the radiative loss of a perfect absorber with that gap, a film's efficiency would be 2.8%.", "The remaining notes are on the crystal's structure and ground state.", "Its volume ends 5% smaller than in the measured structure from which it began. The calculation leaves out thermal and zero-point expansion."]}, "run_times": {"this_property": ["HSE06 single point with band energies (56 atoms, 24 k-points, bands at 6 k-points): 28 s on 32 vCPUs (Intel Xeon).", "r²SCAN+rVV10 single point with independent-particle optics (56 atoms, 32 k-points, 216 bands, k·p interpolation between the k-points): 61 s on 16 vCPUs (Intel Xeon).", "r²SCAN+rVV10 single point with independent-particle optics (56 atoms, 32 k-points, 1 k-point for the optics, 72 empty bands): 21 s on 16 vCPUs (Intel Xeon).", "Together these used 37 vCPU-minutes."]}}